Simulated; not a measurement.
{"formula": "MnAu3", "space_group": "I4/mmm", "property": "plasma frequency and Fermi velocity", "method": {"name": "r²SCAN", "program": "The DFT code and BoltzTraP2 26.3.1", "known_error": "In our tests on 28 metals, its plasma frequencies missed the measured ones by 13% in the median and were mostly too high, most of all in the magnets Fe and FeSn, at 1.7 and 2.6 times the measured."}, "notes": ["BoltzTraP2 interpolated the bands from 1130 irreducible k-points. The sums over the Fermi surface are at 300 K, without spin–orbit coupling, averaged over magnetic domains. The plasma frequency is Drude's, unscreened. All electrons are taken to have one mean free path λ, which isn't calculated. Correlations that make electrons heavier are left out.", "These are the figures of the magnetic order that is given, and can change much with that order.", "The remaining notes are on the crystal's structure and ground state.", "r²SCAN can give a metal moments that are too large, or that the real one lacks, and can choose the wrong order."], "caution": "The crystal's structure or ground state is in some doubt; see the notes after the results.", "structure": {"cell": {"a": 4.091, "c": 8.123}, "sites": [["Mn", "2a", 0, 0, 0], ["Au", "2b", 0, 0, 0.5], ["Au", "4d", 0, 0.5, 0.25]], "relaxed_in": "r²SCAN", "starting_structure": "a calculated one from the Alexandria database"}, "values": {"plasma_frequency_eV": 5.98, "rms_fermi_velocity_1e5_m_per_s": 8.19, "resistivity_times_mean_free_path_1e-16_ohm_m2": 11.7, "lowest_plasma_frequency_eV": 5.8, "highest_plasma_frequency_eV": 6.31, "resistivity_times_mean_free_path_along_best_axis_1e-16_ohm_m2": 10.8, "resistivity_times_mean_free_path_along_worst_axis_1e-16_ohm_m2": 12.2}, "ground_state": {"method": "r²SCAN", "program": "dft", "energy_above_hull_meV_per_atom": 16, "magnetic_order": "antiferromagnetic"}, "notes_on_the_results": {"notes": ["The plasma frequency is 5.80 eV in the ab plane and 6.31 along c, with a root mean square of 5.98. On their own k-mesh, these sums have 0.35 states per eV and atom at the Fermi level.", "The resistivity times λ is 12.2 × 10⁻¹⁶ Ω m² in the ab plane and 10.8 along c, with a harmonic mean of 11.7.", "The remaining notes are on the crystal's structure and ground state.", "Another structure of this formula, one from OQMD in space group Pmmn, lies 6 meV per atom below the crystal.", "In its magnetic order, a distortion strains the crystal by up to 0.5%, which is averaged out in the structure that is given."]}, "run_times": {"this_property": ["r²SCAN single point with band energies, 7 runs (8 atoms, 1,600 k-points, spin-polarised): from 46 s (bands at 377 k-points) to 1.8 min (bands at 320 k-points) on 16 vCPUs, summing to 7.7 min.", "BoltzTraP2, band interpolation and Boltzmann transport, 3 runs (8 atoms): from 17 s (10 bands, 148 irreducible k-points) to 29 s (12 bands, 1,130 irreducible k-points) on 4 vCPUs (Intel Xeon), summing to 66 s.", "Together these used 2.1 vCPU-hours."]}}